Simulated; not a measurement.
{"formula": "Ba2ErCu3O7", "space_group": "Pmmm", "property": "magnetic moments under pressure", "method": {"name": "r²SCAN, from cells of slightly less and more volume with the shape and atoms relaxed, at 0 K", "program": "our DFT code", "known_error": "In our tests of r²SCAN on three strongly magnetic metals, the net moment's fall with pressure was within 12% of the measured one in two of them, but three times too small in YFe₂, and in 29 crystals whose d ln m/d ln V was 1 or more, another meta-GGA found no magnetic order in half, and typically differed by a factor of two in the rest; none of those tests used our PAW files with 4f in the core."}, "notes": ["The remaining notes are on the crystal's structure and ground state.", "Er is calculated as trivalent, with its 4f electrons held in the core, so their moment and levels are left out. Its PAW file is pslibrary's, regenerated with an added f projector that was set by agreement with VASP.", "Without a U, r²SCAN can turn an insulating oxide or halide with moments into a metal.", "r²SCAN can give a metal moments that are too large, or that the real one lacks, and can choose the wrong order."], "values": {"log_moment_slope_with_log_volume": 0.06, "hydrostatic_bulk_modulus_GPa": 121}, "structure": {"cell": {"a": 3.806, "b": 3.858, "c": 11.615}, "sites": [["Ba", "2q", 0, 0, 0.3172], ["Er", "1a", 0, 0, 0], ["Cu", "1h", 0.5, 0.5, 0.5], ["Cu", "2t", 0.5, 0.5, 0.1434], ["O", "1d", 0.5, 0, 0.5], ["O", "2r", 0, 0.5, 0.1199], ["O", "2s", 0.5, 0, 0.1202], ["O", "2t", 0.5, 0.5, 0.3407]], "relaxed_in": "r²SCAN", "starting_structure": "a calculated one from the Materials Project"}, "ground_state": {"method": "r²SCAN", "program": "our DFT code", "energy_above_hull_meV_per_atom": 12, "magnetic_order_without_4f_moments": "antiferromagnetic"}, "notes_on_the_results": {"notes": ["With 2% less and more volume (steps of 0.02 in ln V), and the shape and atoms relaxed, in the same magnetic order, the pressure changes by +2.58 and −2.24 GPa, which is a bulk modulus of 121 GPa. Each 1% of volume changes a by 0.22%, b by 0.19% and c by 0.59%.", "The integral of the spin density's size, which is 0.09 μB per atom, changes by −0.06% when squeezed and by +0.18% when stretched, so d ln m/d ln V is 0.06."]}, "run_times": {"this_property": ["Our DFT code, r²SCAN relaxation in a fixed cell, 6 runs (26 atoms, 243 k-points, spin-polarised): from 77 s (4 steps) to 93 s (5 steps) on 16 vCPUs (AMD EPYC), summing to 8.3 min."]}}